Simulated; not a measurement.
{"film": "amorphous In–Zn oxide (In:Zn = 1:2)", "defect": "an oxygen vacancy", "method": "Plane-wave PAW DFT in VASP 6.6.1, with the potentials In_d, Ga_d_GW, Zn, O and H, at 450 eV, in a periodic amorphous cell of about 72 metal atoms, made self-consistent at the one k-point (¼, ¼, ¼). Each run begins with a rough one in PBEsol, which in a charged cell gives a BRMIX warning, as it starts from neutral atoms. Every run is a single point at a structure that r²SCAN relaxed in our DFT code, in a cell that a learned potential had quenched. A defect's structure is a minimum from a search about one site. It needn't be the lowest there, nor its charge the stable one. The cell has one defect for about 100 O, and a uniform background cancels any charge. Its O are matched to the perfect film's by the least movement, which also names any vacant site, and a distance from the defect is from the nearest of that site and its H. r²SCAN and LAK are meta-GGAs, and HSE06 is a screened hybrid. A quadrupole coupling, as NMR sees it, is C_Q = eQV_zz/h, where V_zz is the largest principal value in size of the electric field gradient at the nucleus, with the atoms at rest and no spin. η is that tensor's asymmetry, from 0 to 1, and near 1 the sign of C_Q means little. Q is 2.85783 for ²H, −25.58 for ¹⁷O, 772 for ¹¹⁵In, 107 for ⁷¹Ga and 122 for ⁶⁷Zn, in mb (Pyykkö, Mol. Phys. 116, 1328, 2018), the last good to 8%. The cores are frozen, so their polarisation is left out. The atoms described are any H, any hydroxyl's O, the nearest metal to any H on metal and, where electrons are trapped, the nearby metal or pair of metals whose spheres gain most s electrons in r²SCAN. Beside an H, those must also match the metals that hold the electrons in our DFT code. If that leaves no O or no metal, the most changed one is added, which is that within 4 Å whose 1s level the defect moves most, up or down. In, Ga and Zn count as bonded to O within 2.65, 2.35 and 2.5 Å, and to H within 2.45, 2.2 and 2.25, and H to O within 1.3.", "film's_making": "The film is modelled by 7 cubic, periodic and stoichiometric cells of 156 atoms, with no surface and no hydrogen of their own. A learned potential cooled each from a melt, at 10 K/ps from 1,900 to 700 K, at no pressure. 1 more of this film's cells was dropped for beginning to crystallise. r²SCAN relaxed the cells to zero pressure, though a cube keeps a shear stress of about 1 GPa, and aged them: it put a vacancy (neutral, and +2) or a proton at each O, or a hydride beside each metal atom, relaxed, undid that and relaxed again, and kept any form that was over 0.04 eV lower with no O–O or metal–metal bond. A wider search can still find lower ones. A sputtered or ALD film isn't made so, and its structure may differ.", "known_errors": "Against PySCF's r²SCAN with all electrons in 11 small molecules, the gradients at In, Ga and Zn were on average 10 to 12% too small with the usual potentials, and 2 to 4% with semicore ones, which free the next s and p shells. With either they were about 4% too small at O, and 3% too large at H. In four cells of amorphous InGaZnO₄, semicore potentials raised In's by 10%, Ga's by 9% and Zn's by 4%. No value here is corrected for that. In five defects' cells with the usual potentials, a cutoff of 600 eV or four k-points moved an element's in r²SCAN by under 1% on average. No larger cell was tried, and no second code has repeated a film.", "lab_check": "Against seven measured couplings of Zn, Ga and O in crystalline oxides and hydroxides, r²SCAN's median miss was 20%, which misses our bar of 15%, LAK's 20% and HSE06's 18%. r²SCAN's were 20 to 26% too small at three Ga, 43% at the one Zn, and up to 17% too large at three O. With semicore potentials, which we tried afterwards, its median miss was 18%. We found none at In or H, or in a film.", "series": "Quadrupole couplings: oxygen vacancies in amorphous In–Zn oxide (In:Zn = 1:2)", "cell": {"name": "cell 6, site 130", "atoms_with_no_defect": "In24 Zn48 O84", "side_Å": 12.61, "film's_density_g/cm³": 6.17}, "charge": "+2", "metals_about_the_vacant_site_in_the_perfect_film": "Zn3", "atoms_within_4_Å_of_the_defect_or_described_below,_by_their_numbers_in_this_cell,_xyz_in_Å": "the vacant site: 0.00 0.00 0.00; Zn 49: -0.47 -0.68 1.90; Zn 63: 1.02 1.87 0.43; O 94: -0.10 -2.31 0.97; O 148: -1.43 1.36 -1.54; Zn 33: 0.00 -2.59 -0.97; O 112: 1.75 1.80 -1.27; Zn 36: -1.33 -0.29 -2.50; Zn 68: -0.03 2.49 -2.03; O 79: -2.56 -1.33 -1.45; O 127: 0.17 2.60 1.93; O 122: -2.33 -0.86 2.15; O 121: 0.72 -0.14 3.23; O 120: -0.23 -1.94 -2.84; O 146: 2.00 -2.57 -1.38; O 91: 2.86 1.75 1.27; In 22: -3.54 -1.01 0.33; Zn 26: 1.61 -2.80 1.94; O 80: 3.03 -1.48 2.08; Zn 41: 2.79 0.49 2.81", "nuclei": [{"nucleus": "¹⁷O of atom 79", "is": "the most changed O within 4 Å", "neighbours_(and_how_many_O_each_metal_has)": "Zn at 1.93 Å (4 O), In at 2.05 Å (5 O), In at 2.13 Å (6 O)", "from_the_defect_Å": 3.23, "in_the_perfect_film": "Zn at 1.97 Å (4 O), In at 2.09 Å (5 O), In at 2.17 Å (6 O), In at 2.28 Å (5 O)", "moved_from_there_Å": 0.11, "in_the_perfect_film_in_r²SCAN": {"C_Q_MHz": -2.18, "η": 0.76}, "C_Q_MHz": {"r²SCAN": 3.2, "LAK": 2.99, "HSE06": 3.44}, "η": {"r²SCAN": 0.54, "LAK": 0.59, "HSE06": 0.54}}, {"nucleus": "⁶⁷Zn of atom 63", "is": "the most changed metal within 4 Å", "neighbours": "O at 1.85, 1.87 and 2.02 Å; nearest metal Zn at 2.75 Å", "from_the_defect_Å": 2.18, "in_the_perfect_film": "O at 1.86, 2.00, 2.02 and 2.03 Å; nearest metal Zn at 2.75 Å", "moved_from_there_Å": 0.39, "in_the_perfect_film_in_r²SCAN": {"C_Q_MHz": 29.3, "η": 0.69}, "C_Q_MHz": {"r²SCAN": 43.7, "LAK": 44.0, "HSE06": 45.2}, "η": {"r²SCAN": 0.87, "LAK": 0.85, "HSE06": 0.94}}], "other_atoms_within_4_Å": {"columns": "the atom (and its neighbours), its distance from the defect in Å, C_Q in MHz in the perfect film in r²SCAN, the same here in r²SCAN, LAK and HSE06, and η here in r²SCAN", "rows": ["Zn 49 (3 O, was 4 O) 2.07 26.0 52.3 53.0 53.1 0.24", "O 94 (Zn4, was InZn4) 2.50 1.44 -1.78 -1.60 -1.90 0.61", "O 148 (Zn3) 2.51 4.95 4.04 3.78 4.15 0.45", "Zn 33 (4 O) 2.77 -30.0 28.5 29.0 28.7 0.69", "O 112 (In2Zn2) 2.81 5.52 5.07 4.60 5.37 0.77", "Zn 36 (4 O) 2.85 -26.4 -20.3 -20.4 -21.8 0.98", "Zn 68 (4 O) 3.21 26.6 25.4 25.9 26.1 0.84", "O 127 (In2Zn2) 3.24 2.42 3.59 -3.37 3.64 0.96", "O 122 (InZn3) 3.28 1.70 1.51 1.38 1.62 0.58", "O 121 (In2Zn2) 3.31 -1.76 -2.04 -2.00 -2.05 0.63", "O 120 (InZn3) 3.45 2.19 -1.50 -1.51 -1.56 0.92", "O 146 (Zn4) 3.54 2.04 2.34 2.14 2.46 0.76", "O 91 (In2Zn2) 3.59 -2.56 -2.49 -2.27 -2.64 0.84", "In 22 (5 O) 3.69 282 294 291 308 0.85", "Zn 26 (4 O) 3.77 15.4 13.8 14.0 -14.1 0.97", "O 80 (Zn4) 3.96 1.98 1.63 1.46 1.67 0.61", "Zn 41 (5 O) 3.99 12.6 12.5 12.8 12.9 0.77"]}, "run_times": ["r²SCAN ground state, with core levels and field gradients, in VASP, 2 runs (155 to 156 atoms): 397 to 497 s each on 16 vCPUs (AMD EPYC).", "LAK ground state, with core levels and field gradients, in VASP (155 atoms): 628 s on 16 vCPUs (AMD EPYC).", "HSE06 ground state, with core levels and field gradients, in VASP (155 atoms): 2,031 s on 16 vCPUs (Intel Xeon)."]}